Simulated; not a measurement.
{"material": "amorphous Si₅₇Al₄₃ oxide", "family": "silicate, aluminate and oxynitride glasses", "design": {"Al": 43, "Mg": 0, "Sr": 0, "La": 0, "Y": 0, "Sc": 0, "Ta": 0, "Ti": 0, "nitrogen": 0}, "nominal_atomic_percent": {"Si": 20.47, "Al": 15.44, "O": 64.09}, "method": "A learned potential (a NEP fitted to r²SCAN) cooled 16 melts of about 401 atoms from 3770 K at 7 K/ps in LAMMPS. Anions were kept from pairing in the melts, and any percentage of N in the name is of the anions. The densities and neighbours are the potential's, at 300 K, over the 16 that stayed amorphous. The mean coordination counts the anions around a cation, which lie within 2.4 Å of Al and 2.1 Å of Si. The neighbours are counted in the same way. The rest are means over small cells, which the potential quenched faster. r²SCAN in the DFT code relaxed the atoms without spin, in a cell whose volume the potential had set, and HSE06 was run on the result. A gap lies between a cell's highest filled and lowest empty levels at Γ, so tail and defect states count. The formation energy is from the elements' crystals and O₂ and N₂ molecules, with no correction. The quench is many orders of magnitude faster than any real melt's, and the glass has no hydrogen or pores, so a deposited film may be denser or lighter. This composition may crystallise or unmix when it is really melted.", "check_against_measurements": {"summary": "This method's density was compared with 56 measurements on bulk silicate, aluminate and oxynitride glasses, of which 23 were new after the potential's last refit. It was 4% low on average and 11% low at worst, in the only glass with Ta, and a change between two glasses was off by 3.7% (root mean square). Only one glass had Ti, and every one with nitrogen also had Mg, Sr, Sc, Y or La. The number density is the same quantity over the known mean mass, so it has the same errors. No deposited film was compared, and nor was any gap, formation energy or coordination number.", "properties": {"density": {"bar": "met", "least_change_taken_as_resolved": "8%"}, "number density": {"bar": "met", "least_change_taken_as_resolved": "8%"}}}, "density_g_per_cm3": {"mean": 2.408, "standard_error": 0.006}, "atoms_per_nm3": {"mean": 71.911, "standard_error": 0.194}, "mean_coordination": {"mean": 4.094, "standard_error": 0.006}, "formation_energy_ev_per_atom": {"mean": -2.972, "standard_error": 0.003}, "r2scan_gap_ev": {"mean": 4.668, "standard_error": 0.085}, "hse06_gap_ev": {"mean": 5.783, "standard_error": 0.085}, "each_glass_density_g_per_cm3": [2.366, 2.358, 2.426, 2.457, 2.41, 2.401, 2.42, 2.378, 2.436, 2.423, 2.418, 2.417, 2.393, 2.393, 2.424, 2.413], "neighbours": {"Al": {"O": {"number": 4.214, "distance_angstrom": 1.805}}, "Si": {"O": {"number": 4.004, "distance_angstrom": 1.629}}}, "small_cells": {"asked": 6, "relaxed": 6, "with_hse06": 6, "whose_relaxation_ended_early": 0, "with_crystalline_order": 0}, "run_times": ["a learned potential's quench at 7 K/ps in LAMMPS, 4 melts to a run, 4 runs (401 atoms): 3,270 to 5,185 s each on 4 vCPUs (AMD EPYC, Intel Xeon).", "a learned potential's quench of 6 small cells in LAMMPS (78 atoms): 271 s on 4 vCPUs (AMD EPYC).", "r²SCAN relaxation, 6 runs (78 atoms): 25 to 45 s each on 16 vCPUs (AMD EPYC, Intel Xeon).", "r²SCAN single point, 6 runs (78 atoms): 5 to 14 s each on 16 vCPUs (AMD EPYC, Intel Xeon).", "HSE06 single point, 6 runs (78 atoms): 13 to 21 s each on 16 vCPUs (AMD EPYC, Intel Xeon)."]}